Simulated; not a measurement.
{"formula": "PbGd2Si2S8", "space_group": "Cc", "property": "electric field gradients and quadrupole couplings", "method": {"name": "r²SCAN", "program": "dft", "known_error": "In our tests on 74 crystals, none a known magnet or with a U, 83 quadrupole couplings lay typically 10% from the measured ones, but small ones can be far off, and in four salts with nearly degenerate d orbitals Fe's Mössbauer splittings were mostly 1.6 to 3 times too large."}, "notes": ["The gradients are for atoms at rest. Vzz is the tensor's principal value of largest size. A coupling is the size of eQVzz/h, for the isotope's tabulated quadrupole moment Q (Stone, IAEA, INDC(NDS)-0833, 2021). A site's number counts its element's sites in the structure's order.", "Spin–orbit coupling is left out, which can move the gradients at and beside Pb and Gd. In our tests it moved some heavy elements' by next to nothing, and Bi's in Bi₂Se₃ by over half.", "The gradient at Gd1 and Gd2 is less sure than the known error says: in our tests on three metals, Gd's was 0.4 to 1.6 times the measured one.", "We haven't compared a gradient at Pb with measurement, so the known error doesn't cover it.", "The gradients are those of the magnetic state, whose order, uneven filling of the orbitals or slight distortion can give a site a gradient or an asymmetry that the structure's symmetry forbids. Where it makes a site's atoms differ, the largest is given. An NQR line leaves out the hyperfine field of that order, which would split it.", "The remaining notes are on the crystal's structure and ground state.", "The gap in r²SCAN is typically 20 to 30% too narrow, by our tests.", "With spin–orbit coupling a gap in r²SCAN is usually too narrow, so it needn't be nearer the real one than the gap without.", "r²SCAN can choose the wrong magnetic order, or give one to a crystal that really has none."], "caution": "Some of these results are doubtful; see the notes after them.", "structure": {"cell": {"a": 15.252, "b": 9.06, "c": 10.039, "beta": 119.29}, "sites": [["Pb", "4a", 0, 0.0779, 0], ["Gd", "4a", 0.1671, 0.4393, 0.4828], ["Gd", "4a", 0.3221, 0.0988, 0.9913], ["Si", "4a", 0.0793, 0.2694, 0.7178], ["Si", "4a", 0.2546, 0.2355, 0.2619], ["S", "4a", 0.0993, 0.0597, 0.8224], ["S", "4a", 0.1091, 0.3249, 0.1767], ["S", "4a", 0.2275, 0.3508, 0.7926], ["S", "4a", 0.2583, 0.0147, 0.1969], ["S", "4a", 0.3242, 0.2402, 0.5039], ["S", "4a", 0.3264, 0.3646, 0.165], ["S", "4a", 0.498, 0.0907, 0.2854], ["S", "4a", 0.4998, 0.231, 0.9754]], "relaxed_in": "r²SCAN", "starting_structure": "a guess, made by putting other elements into another crystal's structure, and relaxing or resizing it with learned potentials"}, "values": {"sites": {"Pb": {"Vzz_1e21_V_per_m2": 18.4, "asymmetry": 0.44}, "Gd1": {"Vzz_1e21_V_per_m2": -13.9, "asymmetry": 0.32, "isotope": "155Gd", "quadrupole_coupling_size_MHz": 426, "highest_NQR_line_MHz": 217}, "Gd2": {"Vzz_1e21_V_per_m2": -13.4, "asymmetry": 0.57, "isotope": "155Gd", "quadrupole_coupling_size_MHz": 410, "highest_NQR_line_MHz": 216}, "Si1": {"Vzz_1e21_V_per_m2": 0.86, "asymmetry": 0.38}, "Si2": {"Vzz_1e21_V_per_m2": -0.69, "asymmetry": 0.97}, "S1": {"Vzz_1e21_V_per_m2": 7.63, "asymmetry": 0.18, "Vzz_axis": "towards a neighbouring Si", "isotope": "33S", "quadrupole_coupling_size_MHz": 12.8, "highest_NQR_line_MHz": 6.43}, "S2": {"Vzz_1e21_V_per_m2": 6.96, "asymmetry": 0.75, "Vzz_axis": "towards a neighbouring Si", "isotope": "33S", "quadrupole_coupling_size_MHz": 11.7, "highest_NQR_line_MHz": 6.36}, "S3": {"Vzz_1e21_V_per_m2": 7.9, "asymmetry": 0.25, "Vzz_axis": "towards a neighbouring Si", "isotope": "33S", "quadrupole_coupling_size_MHz": 13.3, "highest_NQR_line_MHz": 6.7}, "S4": {"Vzz_1e21_V_per_m2": 9.05, "asymmetry": 0.44, "Vzz_axis": "towards a neighbouring Si", "isotope": "33S", "quadrupole_coupling_size_MHz": 15.2, "highest_NQR_line_MHz": 7.83}, "S5": {"Vzz_1e21_V_per_m2": 7.09, "asymmetry": 0.22, "Vzz_axis": "towards a neighbouring Si", "isotope": "33S", "quadrupole_coupling_size_MHz": 11.9, "highest_NQR_line_MHz": 6.0}, "S6": {"Vzz_1e21_V_per_m2": 8.06, "asymmetry": 0.35, "Vzz_axis": "towards a neighbouring Si", "isotope": "33S", "quadrupole_coupling_size_MHz": 13.5, "highest_NQR_line_MHz": 6.9}, "S7": {"Vzz_1e21_V_per_m2": 9.33, "asymmetry": 0.61, "Vzz_axis": "towards a neighbouring Si", "isotope": "33S", "quadrupole_coupling_size_MHz": 15.6, "highest_NQR_line_MHz": 8.29}, "S8": {"Vzz_1e21_V_per_m2": 7.17, "asymmetry": 0.22, "Vzz_axis": "towards a neighbouring Si", "isotope": "33S", "quadrupole_coupling_size_MHz": 12.0, "highest_NQR_line_MHz": 6.07}}}, "ground_state": {"method": "r²SCAN", "program": "dft", "energy_above_hull_meV_per_atom": 0, "magnetic_order": "antiferromagnetic", "kind_of_order_is_decided_in_this_method": false}, "notes_on_the_results": {"notes": ["By Löwdin's projections, S4's p orbital along the axis of Vzz holds 1.38 electrons, and the two across it 1.65 each on average; S6's p orbital along the axis of Vzz holds 1.40 electrons, and the two across it 1.65 each on average; S7's p orbital along the axis of Vzz holds 1.37 electrons, and the two across it 1.66 each on average. These counts move charge from anions to cations, so they compare only between sites with like neighbours, and to about 0.03 electron. In our tests such counts followed large changes of a gradient, but not always those of about 10%.", "Where the asymmetry is near 1, Vzz's sign and axis say little.", "The remaining notes are on the crystal's structure and ground state.", "The magnetic order is undecided, since the lowest states are too close to rank with confidence."]}, "run_times": {"this_property": ["r²SCAN single point with electric field gradients (26 atoms, 72 k-points, spin-polarised): 2.9 min on 16 vCPUs (Intel Xeon).", "r²SCAN single point (26 atoms, 72 k-points, spin-polarised): 7.1 min on 16 vCPUs (Intel Xeon).", "Together these used 2.7 vCPU-hours."]}}